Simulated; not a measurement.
{"formula": "Mg2SiSe4", "space_group": "Pnma", "property": "point defect", "of": {"defect": "Li on Mg's site", "site": ["Mg", "4c", 0.2318, 0.25, 0.4939]}, "method": {"name": "r²SCAN supercell at one k-point, searched from several starting structures in PBEsol, corrected for its size, and set against HSE06's band edges", "program": "VASP 6.6.1, with our DFT code for the band edges and the permittivity, and pydefect 0.10.1 for the correction", "known_error": "Twenty-four acceptors' levels were 0.26 eV from measured ones on average, and mostly too deep, and localised holes were up to 0.8 eV too deep; formation energies were 0.5 eV off for Schottky and Frenkel pairs, nearly all in halides, and a like calculation of neutral oxygen vacancies was 0.8 eV off."}, "notes": ["The remaining notes are on the crystal's structure and ground state.", "The gap in r²SCAN is typically 20 to 30% too narrow, by our tests."], "caution": "Some of these results are doubtful; see the notes after them.", "structure": {"cell": {"a": 13.405, "b": 7.831, "c": 6.254}, "sites": [["Mg", "4a", 0, 0, 0], ["Mg", "4c", 0.2318, 0.25, 0.4939], ["Si", "4c", 0.4111, 0.25, 0.9045], ["Se", "4c", 0.0677, 0.25, 0.7431], ["Se", "4c", 0.4076, 0.25, 0.2646], ["Se", "8d", 0.1673, 0.5212, 0.2491]], "relaxed_in": "r²SCAN", "starting_structure": "a calculated one from the Materials Project"}, "values": {"host_band_gap_eV": 3.07, "stable_charges": [0, -1], "further_charges_may_be_stable": true, "transition_levels": [{"charges": "0/-1", "above_valence_band_eV": 0.41, "below_conduction_band_eV": 2.65, "kind": "hole localised at the defect"}], "formation_energy_with_fermi_level_at_valence_band_top_eV": {"0": 0.87, "-1": 1.28}, "formation_energy_with_fermi_level_in_mid_gap_eV": -0.25, "growth_for_these_energies": {"favours_the_defect": "most", "chemical_potentials_from_elements_at_0_K_eV": {"Li": -2.27, "Mg": -3.01}, "in_equilibrium_with": ["elemental Se", "solid SiSe₂ (structure by analogy)", "solid Li₂MgSiSe₄ from Alexandria"]}, "unpaired_electrons": {"0": 1, "-1": 0}, "capture_of_a_carrier": {"charge_before": 0, "captures": "electron", "zero_phonon_line_eV": 2.65, "relaxation_energy_eV": 0.5, "mean_phonon_energy_meV": 31, "huang_rhys_factor": 16.2, "classical_barrier_to_nonradiative_capture_eV": 2.31, "emission_peak_if_radiative_eV": 2.15, "emission_width_at_300_K_eV": 0.4}}, "ground_state": {"method": "r²SCAN", "program": "our DFT code", "energy_above_hull_meV_per_atom": 0, "magnetic_order": "none"}, "notes_on_the_results": {"notes": ["Charges from +1 to −1 were calculated, in a supercell of 56 atoms whose images lie 10.0 Å apart. There, at one mean-value k-point, away from Γ, VASP relaxed seven defect structures with PBEsol, and then, with r²SCAN, the best at each charge that the defect held. A relaxation stops, often at its first step in the second functional, once it is predicted to gain under 4 meV more in the first or 8 meV in the second, and that gain is counted. One that runs out of steps may have up to 50 meV left. The size correction (after Kumagai and Oba) uses a static permittivity of 9.4 to 10.7 by axis. Of two sites it is on the one that is lowest at a charge of −1, by 0.17 eV in PBEsol. Its other charges were started only there, and on another site its levels may differ.", "Aligned by the mean electrostatic potential, HSE06's valence-band top lies 0.35 eV below r²SCAN's, and its conduction-band bottom 0.11 eV above r²SCAN's, whose gap is 2.61 eV with the supercell's settings. Unless it is said below, a deep level stays put while those edges move, so its depth changes by that edge's shift.", "At the level (0/−1) the hole is localised on a single Se (one with 3 Mg and 1 Si neighbours). Its energy is taken from the orbital that it empties, in the distorted cell with that orbital filled, since r²SCAN would spread it out, and moves with the valence-band top from r²SCAN to HSE06. It isn't known whether the defect can turn positive, since no starting structure put a second hole into the first one's distortion.", "At a charge of −1, it has 6 Se at 2.66 to 2.80 Å, where Mg had 6 Se at 2.70 to 2.76 Å. At a charge of 0 the defect has the localised hole. 49% of its orbital is on one Se, with 32% in all on three more Se nearby. The first Se's bond to Si, of 2.26 Å, lengthens by 0.04 Å, and its 3 bonds to Mg, of 2.73 to 2.77 Å, lengthen by between 0.06 and 0.31 Å. The Se moves 0.20 Å relative to those neighbours.", "At a charge of 0 the defect can capture an electron from the conduction-band bottom, which frees 2.65 eV. The atoms then move, by 3.4 amu^½ Å in mass-weighted distance, and give 0.50 eV to phonons, so the emission peaks at 2.15 eV. Of that relaxation, 0.14 eV is the correction for the cell's size, mostly for the ions' polarisation beyond it. The motion and its forces are only those within the cell. By the forces that set off that motion, the phonons' mean energy is 31 meV, and so the Huang–Rhys factor is 16. That makes the band 0.29 eV wide at half its height in the cold, and 0.40 eV at 300 K. The two states' parabolas cross 2.3 eV up, which is the classical barrier to capture without light. Any error in HSE06's gap passes into these energies. Stiff modes rule the phonons' mean energy, so the Huang–Rhys factor is a lower bound. In our tests in GaN, this method's emission peaks were 0.15 to 0.9 eV too low.", "With the Fermi level less than 1.78 eV below the conduction-band bottom its energy is below zero, so it would form until it had pushed the Fermi level back.", "Only the nearest neighbours are listed, so longer bonds may be left out. HSE06 often makes so wide a gap too narrow, by a few tenths of an eV or, in the widest, by over 2 eV, so levels may lie further from one edge or both than is given, and one just inside the true gap may be missed. The edges' error also passes into the formation energies of charged states, and of those with a shallow or localised carrier."]}, "run_times": {"this_property": ["Our DFT code, r²SCAN single point (28 atoms, 18 k-points): 23 s on 4 vCPUs (AMD EPYC).", "Our DFT code, HSE06 single point (28 atoms, 18 k-points): 1.9 min on 32 vCPUs (AMD EPYC).", "Our DFT code, r²SCAN single point with band energies (28 atoms, 32 k-points, bands at 4 k-points): 14 s on 16 vCPUs (AMD EPYC).", "Our DFT code, r²SCAN DFPT Γ-point phonons, permittivity and Born charges with their ground state (28 atoms, 24 k-points, further k-points of its own for the field's response): 3.7 min on 16 vCPUs (AMD EPYC).", "pydefect, finite-size charge corrections, 17 runs: 2 to 4 s each on 4 vCPUs, summing to 52 s.", "Its runs, timed or not, include those on the perfect crystal, and any on an element, but not those behind its hull of competing phases."]}}